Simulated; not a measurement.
{"formula": "Rb3Y2(BO3)3", "space_group": "Pna2_1", "property": "Bader charges", "method": {"name": "r²SCAN, with Bader's analysis of the density", "program": "our DFT code", "known_error": "In our tests on over 100 crystals, our DFT code's and VASP's mean charges of an element differed by 0.01 e in the median, and by about 0.3 e at most, in perchlorates, where our DFT code's match a calculation with all the electrons."}, "notes": ["A Bader charge is not an oxidation state: in a salt it's usually smaller, and in an alloy it also counts how the atoms share the space.", "Our own script averages the atoms' charges, and gives any maximum of the density on a bond between two like atoms of a non-metal or metalloid to those atoms.", "The remaining notes are on the crystal's structure and ground state.", "The gap in r²SCAN is typically 20 to 30% too narrow, by our tests."], "structure": {"cell": {"a": 8.701, "b": 9.59, "c": 12.225}, "sites": [["Rb", "4a", 0.0948, 0.1955, 0], ["Rb", "4a", 0.147, 0.3581, 0.3499], ["Rb", "4a", 0.2044, 0.5332, 0.0133], ["Y", "4a", 0.0096, 0.0083, 0.2623], ["Y", "4a", 0.1432, 0.3863, 0.6948], ["B", "4a", 0.0358, 0.848, 0.0285], ["B", "4a", 0.1361, 0.675, 0.6859], ["B", "4a", 0.1686, 0.6964, 0.305], ["O", "4a", 0.0244, 0.9045, 0.9253], ["O", "4a", 0.0392, 0.2726, 0.5554], ["O", "4a", 0.0385, 0.6212, 0.3203], ["O", "4a", 0.0443, 0.5875, 0.6257], ["O", "4a", 0.1174, 0.8179, 0.6839], ["O", "4a", 0.1204, 0.9183, 0.107], ["O", "4a", 0.1738, 0.8377, 0.3325], ["O", "4a", 0.197, 0.1413, 0.7596], ["O", "4a", 0.2476, 0.6103, 0.7514]], "relaxed_in": "r²SCAN", "starting_structure": "a measured one from the Crystallography Open Database"}, "values": {"mean_charges_e": {"Rb": 0.86, "Y": 2.28, "B": 2.39, "O": -1.59}, "mean_basin_volumes_Å3": {"Rb": 24.8, "Y": 12.5, "B": 1.6, "O": 16.7}}, "ground_state": {"method": "r²SCAN", "program": "our DFT code", "energy_above_hull_meV_per_atom": 0, "magnetic_order": "none"}, "run_times": {"this_property": ["Our DFT code, r²SCAN single point with Bader charges (68 atoms, 54 k-points): 82 s on 16 vCPUs (AMD EPYC)."]}}